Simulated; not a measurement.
{"formula": "Cs3K3HgF8", "space_group": "R-3m", "property": "orbital make-up of the electronic states", "method": {"name": "r²SCAN, with Löwdin's projections of the states", "program": "our DFT code", "known_error": "In our tests on 61 crystals, our DFT code and VASP agreed within 0.05 eV on a centre and 1 point on a share nine times in ten, but another choice of orbitals often changes a share by 10 to 60% of itself, and typically moves a centre by 0.1 eV, or by 0.3 for an early metal's d and 0.7 for a metal's p."}, "notes": ["Our DFT code projects the states on free atoms' orbitals, made orthogonal by Löwdin's method, and our own script averages over energy, so counts and shares are approximate.", "A shell's centre is the mean energy of the middle 80% of its filled states, over all its element's atoms, and its marks are the means around their 10% and 90% points. Its count includes its share of the bonds, so a formally empty shell has one too.", "What a shell has below the lowest energy that is counted, as in the 2s bands of N, O and F, is left out, so its count can be short.", "The shares of the highest filled and the lowest empty state are means over any states that are degenerate with them. Those within 0.3 eV can differ, since a flatter band nearby can outweigh that state.", "The empty d shell of Cs isn't projected on, so the other atoms' shares take in part of that weight.", "These states are calculated without spin–orbit coupling, which would split Cs 5p and Hg 5d.", "The remaining notes are on the crystal's structure and ground state.", "The gap of a halide in r²SCAN is typically 25 to 35% too narrow, by our tests.", "With spin–orbit coupling a gap in r²SCAN is usually too narrow, so it needn't be nearer the real one than the gap without."], "caution": "Some of these results are doubtful; see the notes after them.", "structure": {"cell": {"a": 7.767, "c": 20.067}, "sites": [["Cs", "9d", 0.5, 0, 0.5], ["K", "9e", 0.5, 0, 0], ["Hg", "3a", 0, 0, 0], ["F", "6c", 0, 0, 0.2614], ["F", "18h", 0.1462, 0.8538, 0.0633]], "relaxed_in": "r²SCAN", "starting_structure": "a calculated one from the Alexandria database"}, "values": {"filled_shells": {"Cs 5p": {"electrons_per_atom": 5.9, "centre_eV": -5.9, "lower_mark_eV": -6.5, "upper_mark_eV": -4.9}, "K 3p": {"electrons_per_atom": 6.0, "centre_eV": -10.53, "lower_mark_eV": -10.6, "upper_mark_eV": -10.4}, "Hg 5d": {"electrons_per_atom": 9.9, "centre_eV": -3.6, "lower_mark_eV": -4.3, "upper_mark_eV": -0.5}, "F 2p": {"electrons_per_atom": 5.8, "centre_eV": -1.29, "lower_mark_eV": -2.7, "upper_mark_eV": -0.6}}, "shares_within_0.3_eV_of_the_valence_band_top_percent": {"F 2p": 71, "Hg 5d": 27, "the rest": 2}, "shares_within_0.3_eV_of_the_conduction_band_bottom_percent": {"F 2p": 19, "the rest": 81}, "shares_of_the_highest_filled_state_percent": {"F 2p": 71, "Hg 5d": 27, "the rest": 2}, "shares_of_the_lowest_empty_state_percent": {"F 2p": 16, "the rest": 84}}, "ground_state": {"method": "r²SCAN", "program": "our DFT code", "energy_above_hull_meV_per_atom": 37, "magnetic_order": "none"}, "notes_on_the_results": {"notes": ["Energies are from the valence-band top, and states are counted down to −12 eV, or −17 for Cs 5p, K 3p and Hg 5d. A shell may have gaps between its marks, so its centre is a mean and needn't be a level. Weight in a distant band can pull a mark far out, and the centre too.", "The highest energy at which Cs 5p holds most of the states is −5.28 eV, and the next band begins 0.95 eV above that. The highest energy at which K 3p holds most of the states is −10.38 eV, and the next band begins 3.45 eV above that.", "The rest of the states lies in shells that aren't named, such as most elements' outer s, or in no orbital, as between the atoms. At the conduction-band bottom it is so large that the named shells are a poor description. Most metals' empty p shells aren't projected on, so their neighbours' counts and shares take in part of that weight."]}, "run_times": {"this_property": ["Our DFT code, r²SCAN single point with density of states (15 atoms, 4×4×4 k-mesh, 9×9×9 k-mesh for the density of states): 26 s on 16 vCPUs (Intel Xeon)."]}}